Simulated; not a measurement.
{"formula": "Sr2Mg16Al", "space_group": "R3m", "property": "orbital make-up of the electronic states", "method": {"name": "r²SCAN, with Löwdin's projections of the states", "program": "our DFT code", "known_error": "In our tests on 61 crystals, our DFT code and VASP agreed within 0.05 eV on a centre and 1 point on a share nine times in ten, but another choice of orbitals often changes a share by 10 to 60% of itself, and typically moves a centre by 0.1 eV, or by 0.3 for an early metal's d and 0.7 for a metal's p."}, "notes": ["Our DFT code projects the states on free atoms' orbitals, made orthogonal by Löwdin's method, and our own script averages over energy, so counts and shares are approximate.", "A shell's centre is the mean energy of the middle 80% of its filled states, over all its element's atoms, and its marks are the means around their 10% and 90% points. Its count includes its share of the bonds, so a formally empty shell has one too.", "Energies are from the Fermi level, and states are counted down to −17 eV. A shell may have gaps between its marks, so its centre is a mean and needn't be a level. Weight in a distant band can pull a mark far out, and the centre too.", "Densities of states are of both spins, and are converged to about 5%, except beside narrow peaks and in dips. Those at the Fermi level are averaged over about 0.1 eV, so beside a steep edge they take in its tail.", "The empty d shell of Sr is projected on for the shares, and not for the counts.", "The d shell of Sr is wide enough to take in part of the neighbours' states, so its weight at the Fermi level can be too high."], "caution": "Some of these results are doubtful; see the notes after them.", "structure": {"cell": {"a": 10.406, "c": 15.353}, "sites": [["Sr", "3a", 0, 0, 0], ["Sr", "3a", 0, 0, 0.3325], ["Mg", "3a", 0, 0, 0.5785], ["Mg", "9b", 0.1658, 0.8342, 0.1546], ["Mg", "9b", 0.1685, 0.8315, 0.5008], ["Mg", "9b", 0.1661, 0.8339, 0.8463], ["Mg", "18c", 0.0001, 0.2948, 0.6676], ["Al", "3a", 0, 0, 0.7689]], "relaxed_in": "r²SCAN", "starting_structure": "a calculated one from the Alexandria database"}, "values": {"filled_shells": {"Al 3p": {"electrons_per_atom": 3.6, "centre_eV": -2.08, "lower_mark_eV": -4.8, "upper_mark_eV": -0.5}}, "states_at_the_fermi_level_per_eV_per_atom": 0.44, "mean_states_per_eV_per_atom_in_ranges_from_the_fermi_level": {"−1.5 to 0 eV": 0.47, "−0.3 to 0 eV": 0.5, "0 to 0.3 eV": 0.35, "0 to 1.5 eV": 0.41}, "shares_at_the_fermi_level_percent": {"Sr 4d": 25, "Al 3p": 7, "the rest": 68}, "states_at_the_fermi_level_per_eV_per_atom_of_its_element": {"Sr 4d": 1.04, "Al 3p": 0.59}}, "ground_state": {"method": "r²SCAN", "program": "our DFT code", "energy_above_hull_meV_per_atom": 17, "magnetic_order": "none"}, "notes_on_the_results": {"notes": ["Within 1.5 eV of the Fermi level the density of states, per eV and atom and averaged over about 0.1 eV, is highest (0.65) at +1.45 eV. Within 1.5 eV of the Fermi level it is lowest (0.30) at +0.25 eV.", "The rest of the states lies in shells that aren't named, such as most elements' outer s, or in no orbital, as between the atoms. At the Fermi level it is so large that the named shells are a poor description. Most metals' empty p shells aren't projected on, so their neighbours' counts and shares take in part of that weight."]}, "run_times": {"this_property": ["Our DFT code, r²SCAN single point with density of states, 2 runs (19 atoms, 5×5×5 k-mesh, 9×9×9 k-mesh for the density of states): 63 to 65 s each on 16 vCPUs (AMD EPYC).", "Of these, the runs added for the analysis of the shells (methods run: r²SCAN) used 17 vCPU-minutes.", "Of these, the runs added for the analysis of the Fermi level (methods run: r²SCAN) used 17 vCPU-minutes.", "A calculation may also rest on runs that weren't added for it."]}}